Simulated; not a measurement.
{"formula": "YMn5Ge3", "space_group": "Cmcm", "property": "altermagnetism and spin splitting", "method": {"name": "r²SCAN", "program": "The DFT code and BoltzTraP2 26.3.1", "known_error": "Its classing of a given order agreed with a second analysis for all 137 antiferromagnets in our tests, and r²SCAN overstated the largest splitting by 40% in the one metal that we set against photoemission (Yang et al., arXiv:2405.12575)."}, "notes": ["These values belong to the calculated collinear order, which may well not be the real one, and another order would have others.", "The remaining notes are on the crystal's structure and ground state.", "A non-collinear magnetic order, of which none was calculated, may be lower.", "r²SCAN can give a metal moments that are too large, or that the real one lacks, and can choose the wrong order.", "r²SCAN's large moments on Mn made several metals' volumes over 5% too large in our tests."], "caution": "The crystal's structure or ground state is in some doubt; see the notes after the results.", "structure": {"cell": {"a": 3.997, "b": 13.295, "c": 11.712}, "sites": [["Y", "4c", 0, 0.1908, 0.25], ["Mn", "4a", 0, 0, 0], ["Mn", "8f", 0, 0.195, 0.5483], ["Mn", "8f", 0, 0.4381, 0.1401], ["Ge", "4c", 0, 0.8707, 0.25], ["Ge", "8f", 0, 0.3807, 0.5702]], "relaxed_in": "r²SCAN", "starting_structure": "a guess, made by putting other elements into a known structure and scaling its cell"}, "values": {"is_altermagnet": true, "largest_spin_moment_within_a_sphere_μB": 3.74, "wave_type": "d", "mean_splitting_in_the_top_1_eV_of_filled_states_eV": 0.029, "mean_splitting_in_the_bottom_1_eV_of_empty_states_eV": 0.021, "largest_splitting_in_those_filled_states_eV": 0.172, "largest_spin_polarisation_of_a_current_percent": 23, "is_clearly_below_other_sorts_of_order": false, "best_other_order_less_best_altermagnet_meV_per_magnetic_atom": 1.0}, "ground_state": {"method": "r²SCAN", "program": "dft", "energy_above_hull_meV_per_atom": 60, "magnetic_order": "antiferromagnetic", "kind_of_order_is_decided_in_this_method": false}, "notes_on_the_results": {"notes": ["In the calculated order, spins are opposed in all of the Mn3–Mn3 pairs at 2.58 Å and in half of the Mn1–Mn2 pairs at 2.65 Å. An element's sites are numbered as they come in the structure. The real crystal's pattern can be another.", "It is an altermagnet, of d-wave type. No translation or inversion takes one spin's atoms to the other's, but a twofold rotation does. So the two spins' bands are split, with a sign that changes across two surfaces through Γ. Of the orders that were searched, the best that isn't an altermagnet lies within 4 meV per Mn of it, which is too close to rank. An order that alternates from cell to cell is no altermagnet. For each of the 5 distinct ways to double the cell, the one that is most like this order was also run, with no atom moved from this order's own relaxed structure. The lowest of those, which alternates across the (021) planes, lies 27 meV per Mn higher. The energy that is given for the best other order counts the lowest of the doubled cells too.", "The splittings leave out spin–orbit coupling, and are between each band and the same band of the other spin at its k-point. A mean splitting is over a mesh of 251 k-points that is skewed to keep off the planes where symmetry allows no splitting. The largest splitting found in the top 1 eV of the filled states is 0.17 eV, between −1.07 and −0.90 eV from the Fermi level, at a point near k = (0, 0.17, 0.17). Bands are paired in order of energy, which understates a splitting where they cross. By BoltzTraP2, at 300 K and with one relaxation time for both spins, a current is polarised by up to 23%, one way roughly along [0 1 1] and the other way roughly along [0 1 −1]. Here k is in the reciprocal axes of the conventional cell.", "The remaining notes are on the crystal's structure and ground state.", "The magnetic order is undecided, since the lowest states are too close to rank with confidence.", "In its magnetic order, a distortion shifts atoms by up to 0.09 Å, which is averaged out in the structure that is given."]}, "run_times": {"this_property": ["r²SCAN single point with band energies (18 atoms, 324 k-points, bands at 125 k-points, spin-polarised): 2.7 min on 16 vCPUs (Intel Xeon).", "BoltzTraP2, band interpolation and Boltzmann transport for one spin (18 atoms, 9 bands, 181 irreducible k-points): 2 s on 16 vCPUs (AMD EPYC).", "r²SCAN single point, 6 runs (spin-polarised): from 63 s (18 atoms, 192 k-points) to 7.3 min (36 atoms, 96 k-points) on 16 vCPUs (Intel Xeon), summing to 22 min.", "Together these used 6.6 vCPU-hours."]}}